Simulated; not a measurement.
{"formula": "C28H32B2N8O2S4U", "space_group": "P-1", "property": "relaxed structure and formation energy", "method": {"name": "r²SCAN+rVV10", "program": "dft", "known_error": "On molecular and organic crystals with hydrogen in our tests, none with a Hubbard U, it put 14 formation energies 0.1 eV per atom below their measured enthalpies, and made volumes 5% too small, on average. Its competing phases and elements may have used any of our builds. Put on one zero, their energies agreed within 0.13 meV per atom in nine of ten, but about one magnetic run in fifty ended in another state."}, "notes": ["The values with spin–orbit coupling rest on a further run, with no atom moved. All the others leave it out. With Pa to Cm we haven't tested the coupling's effect on the formation energy against measurement, and it can differ much between functionals and between programs.", "The hull is built from a list of measured and predicted phases of these elements, in the same method. Most of those were relaxed by a learned potential and then loosely by DFT, which in a few left the potential's cell as it was.", "In our tests the cohesive energies of Th to Cm missed by up to 1 eV per atom.", "The formation energy leaves out zero-point energy, which matters with so much hydrogen.", "The cohesive energy is relative to free atoms, and not to free molecules.", "An organic compound can lie far above the hull and still keep, since its bonds change only over high barriers.", "The groups are judged by their atoms' distances, and leave out bonds to metals.", "A label such as N1 counts that element's sites, in the structure's order.", "Our list of phases has no other structure of this formula, so none was compared.", "Uranium has no stable isotope, so this crystal is radioactive.", "With spin–orbit coupling a gap in r²SCAN+rVV10 is usually too narrow, so it needn't be nearer the real one than the gap without."], "caution": "Some of these results are doubtful; see the notes after them.", "structure": {"cell": {"a": 7.455, "b": 8.505, "c": 13.089, "alpha": 83.58, "beta": 79.43, "gamma": 79.69}, "sites": [["N", "2i", 0.1146, 0.9873, 0.3004], ["N", "2i", 0.1586, 0.8669, 0.7015], ["N", "2i", 0.2824, 0.5361, 0.9769], ["N", "2i", 0.3272, 0.6614, 0.8213], ["H", "2i", 0.1217, 0.6808, 0.6133], ["H", "2i", 0.1184, 0.5577, 0.1246], ["H", "2i", 0.1372, 0.5637, 0.4447], ["H", "2i", 0.1406, 0.3999, 0.615], ["H", "2i", 0.2249, 0.1368, 0.3871], ["H", "2i", 0.2408, 0.3121, 0.934], ["H", "2i", 0.248, 0.786, 0.2258], ["H", "2i", 0.2723, 0.373, 0.1069], ["H", "2i", 0.2977, 0.7918, 0.3535], ["H", "2i", 0.296, 0.469, 0.736], ["H", "2i", 0.3589, 0.5517, 0.1199], ["H", "2i", 0.3644, 0.4832, 0.2918], ["H", "2i", 0.3955, 0.9172, 0.2471], ["H", "2i", 0.3853, 0.1662, 0.6305], ["H", "2i", 0.3785, 0.9086, 0.5217], ["H", "2i", 0.4178, 0.8972, 0.7582], ["U", "1a", 0, 0, 0], ["B", "2i", 0.3548, 0.7928, 0.7285], ["C", "2i", 0.049, 1.0029, 0.7333], ["C", "2i", 0.0608, 0.7913, 0.6476], ["C", "2i", 0.1088, 0.1189, 0.3539], ["C", "2i", 0.2426, 0.4591, 0.4523], ["C", "2i", 0.2453, 0.3692, 0.5477], ["C", "2i", 0.2563, 0.5024, 0.0894], ["C", "2i", 0.2742, 0.8623, 0.2809], ["C", "2i", 0.2663, 0.4316, 0.9075], ["C", "2i", 0.2934, 0.5101, 0.8112], ["C", "2i", 0.3192, 0.6764, 0.9239], ["C", "2i", 0.3733, 0.4136, 0.3659], ["C", "2i", 0.3832, 0.2372, 0.5564], ["C", "2i", 0.4845, 0.8045, 0.53], ["C", "2i", 0.4877, 0.7202, 0.6282], ["O", "2i", 0.079, 0.1567, 0.0512], ["S", "2i", 0.1015, 0.1434, 0.8032], ["S", "2i", 0.3563, 0.8375, 0.9812]], "relaxed_in": "r²SCAN+rVV10", "before_relaxation": {"source": "a measured one from the Crystallography Open Database", "space_group": "P-1", "cell": {"a": 7.624, "b": 8.599, "c": 13.195, "alpha": 83.56, "beta": 78.97, "gamma": 79.55}, "sites": [["N", "2i", 0.1053, 0.996, 0.3021], ["N", "2i", 0.1633, 0.8641, 0.7008], ["N", "2i", 0.28, 0.5347, 0.9748], ["N", "2i", 0.3267, 0.6613, 0.8203], ["H", "2i", 0.1147, 0.6903, 0.6158], ["H", "2i", 0.1279, 0.5496, 0.1168], ["H", "2i", 0.1539, 0.5453, 0.443], ["H", "2i", 0.1555, 0.3967, 0.6022], ["H", "2i", 0.1834, 0.1481, 0.3914], ["H", "2i", 0.2456, 0.326, 0.9193], ["H", "2i", 0.2628, 0.8227, 0.2198], ["H", "2i", 0.2644, 0.3853, 0.1036], ["H", "2i", 0.2669, 0.7944, 0.3413], ["H", "2i", 0.2931, 0.4691, 0.7463], ["H", "2i", 0.3393, 0.5432, 0.1159], ["H", "2i", 0.3687, 0.4692, 0.2997], ["H", "2i", 0.375, 0.9229, 0.2715], ["H", "2i", 0.383, 0.1803, 0.6189], ["H", "2i", 0.3945, 0.8896, 0.5235], ["H", "2i", 0.411, 0.888, 0.757], ["U", "1a", 0, 0, 0], ["B", "2i", 0.3552, 0.7942, 0.7294], ["C", "2i", 0.0514, 0.9971, 0.7321], ["C", "2i", 0.0698, 0.7882, 0.646], ["C", "2i", 0.0931, 0.1251, 0.3574], ["C", "2i", 0.244, 0.4545, 0.4496], ["C", "2i", 0.2461, 0.3678, 0.5443], ["C", "2i", 0.2504, 0.5004, 0.087], ["C", "2i", 0.2658, 0.8739, 0.282], ["C", "2i", 0.2683, 0.432, 0.9042], ["C", "2i", 0.2952, 0.5104, 0.8098], ["C", "2i", 0.3145, 0.6743, 0.9229], ["C", "2i", 0.3731, 0.409, 0.3644], ["C", "2i", 0.3798, 0.2398, 0.554], ["C", "2i", 0.4887, 0.8027, 0.5318], ["C", "2i", 0.4909, 0.7219, 0.6294], ["O", "2i", 0.078, 0.1552, 0.0485], ["S", "2i", 0.0957, 0.1381, 0.8032], ["S", "2i", 0.3469, 0.835, 0.9811]]}}, "values": {"formation_energy_eV_per_atom": -0.201, "energy_above_hull_meV_per_atom": 216, "cohesive_energy_eV_per_atom": 4.95, "band_gap_eV": 1.53, "gap_is_direct": true, "least_direct_gap_eV": 1.53, "density_g_per_cm3": 1.87, "volume_Å3_per_atom": 10.39, "magnetic_order": "none", "formation_energy_with_spin_orbit_eV_per_atom": -0.202, "band_gap_with_spin_orbit_eV": 1.39, "least_direct_gap_with_spin_orbit_eV": 1.39, "covalent_groups_of_non_metals_per_formula_unit": {"C14H16BN4S2": 2}, "dimensions_of_bonding": 0, "is_polar": false, "nearest_neighbours_Å": {"H–C": 1.08, "H–B": 1.2, "N–C": 1.35, "C–C": 1.36, "C–S": 1.72, "U–O": 1.79}, "neighbours": {"N1 and N3": "3 C at 1.36 to 1.45 Å", "N2 and N4": "2 C at 1.35 to 1.38 Å (108° apart) and 1 B at 1.57 Å", "H1, H2, H3, H4, H5, H6, H7, H8, H9, H10, H11, H12, H13, H14 and H15": "1 C at 1.08 to 1.09 Å", "H16": "1 B at 1.20 Å", "U": "2 O at 1.79 Å (180° apart) and 4 S (2 at 2.75 and 2 at 2.76 Å) [UO₂S₄ octahedron, uneven bonds, angles 87 to 93°]", "B": "1 H at 1.20 Å, 2 N at 1.57 Å and 1 C at 1.60 Å", "C1 and C10": "2 N at 1.35 to 1.36 Å (108° apart) and 1 S at 1.72 Å", "C2, C3, C8 and C9": "1 H at 1.08 Å, 1 C at 1.36 Å and 1 N at 1.37 to 1.38 Å (C–C–N 107 to 109°)", "C4, C5, C11, C12 and C13": "1 H at 1.08 to 1.09 Å and 2 C at 1.39 to 1.40 Å (C–C–C 119 to 122°)", "C6 and C7": "3 H at 1.09 Å and 1 N at 1.45 Å", "C14": "2 C at 1.40 Å (117° apart) and 1 B at 1.60 Å", "O": "1 U at 1.79 Å", "S1 and S2": "1 C at 1.72 Å and 1 U at 2.75 to 2.76 Å"}, "lowest_mixture_of_other_formulas": [{"formula": "(NH4)2S", "space_group": "Fm-3m", "share_of_atoms": 0.452, "formation_energy_eV_per_atom": -0.377, "structure_is_from": "OQMD"}, {"formula": "C", "share_of_atoms": 0.344}, {"formula": "CH4", "space_group": "I-43m", "share_of_atoms": 0.097, "formation_energy_eV_per_atom": -0.258, "structure_is_from": "the Materials Project"}, {"formula": "BN", "space_group": "P6_3/mmc", "share_of_atoms": 0.039, "formation_energy_eV_per_atom": -1.409, "structure_is_from": "the Materials Project"}, {"formula": "UOS", "space_group": "P4/nmm", "share_of_atoms": 0.033, "formation_energy_eV_per_atom": -2.818, "structure_is_from": "the Materials Project"}, {"formula": "NH4B3O5", "space_group": "C2/c", "share_of_atoms": 0.028, "formation_energy_eV_per_atom": -1.793, "structure_is_from": "the Materials Project"}, {"formula": "UO2", "space_group": "Cmce", "share_of_atoms": 0.006, "formation_energy_eV_per_atom": -3.712, "structure_is_from": "our own calculations"}], "energy_above_that_mixture_meV_per_atom": 216}, "measured": ["Measured at 150 K: a = 7.624 Å, b = 8.599 Å, c = 13.195 Å, α = 83.56°, β = 78.97° and γ = 79.55° (Maria et al., Dalton transactions, 2018; COD 7046243). The relaxed volume is 3.9% smaller. In the measured cell, the relaxed fractional coordinates put every atom but H within 0.13 Å of its measured place, and every H within 0.35 Å. A measured place of H is often rough, above all where it was found with X-rays, which hardly see H and put it too near the atom that it is bonded to."], "notes_on_the_results": {"notes": ["DFT reaches this structure both by itself and after a learned potential has taken the relaxation's first steps. No distortion of lower symmetry was looked for, except any that an order of spins or orbitals brings, so the crystal may be unstable against one.", "The strongest bonds, judged by their lengths, form separate UB₂C₂₈O₂N₈H₃₂S₄ groups, and the shortest contact between those is H–O at 2.24 Å. Between atoms other than H it is C–O at 3.19 Å.", "The formation energy is relative to N₂ molecules, H₂ molecules, α-U, α-rhombohedral B, graphite, O₂ molecules and orthorhombic S₈.", "No moments survive from a start with parallel spins.", "The band gap is direct, at Γ. The conduction bands are as low at the zone-boundary point k = (0, 0, 0.5), to within 0.01 eV. Here k is in the reciprocal axes of the conventional cell.", "In our tests on crystals of molecules, so narrow a gap in r²SCAN+rVV10 was typically 25 to 40% narrower than HSE06's, which may itself be too narrow."]}, "run_times": {"relaxation_and_ground_state": ["The learned potential PET-OMat, first guess at the structure, which DFT may not use (77 atoms): 75 s on 4 vCPUs (AMD EPYC).", "r²SCAN+rVV10 single point, 3 runs (77 atoms, 12 k-points): from 11 s to 20 s (spin-polarised) on 16 vCPUs (AMD EPYC), summing to 47 s.", "r²SCAN+rVV10 relaxation, unconverged (77 atoms, 12 k-points, 30 steps): 18 min on 16 vCPUs (Intel Xeon).", "r²SCAN+rVV10 relaxation, 4 runs (77 atoms): from 52 s (18 k-points, 2 steps) to 9.1 min (18 k-points, 29 steps) on 16 vCPUs, summing to 16 min.", "r²SCAN+rVV10 single point with band energies, 2 runs (77 atoms, 18 k-points): 19 s (bands at 15 k-points) and 44 s (bands at 65 k-points) on 16 vCPUs.", "r²SCAN+rVV10+SOC single point with band energies, 2 runs (77 atoms, 12 k-points): 24 s (with a search for the band edges over many further k-points) and 36 s (bands at 11 k-points) on 16 vCPUs.", "Together these used 10 vCPU-hours."]}}